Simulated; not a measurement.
{"formula": "V4As2N", "space_group": "Pbam", "property": "electric field gradients and quadrupole couplings", "method": {"name": "r²SCAN", "program": "dft", "known_error": "In our tests on 74 crystals, none a known magnet or with a U, 83 quadrupole couplings lay typically 10% from the measured ones, but small ones can be far off, and in four salts with nearly degenerate d orbitals Fe's Mössbauer splittings were mostly 1.6 to 3 times too large."}, "notes": ["The gradients are for atoms at rest. Vzz is the tensor's principal value of largest size. A coupling is the size of eQVzz/h, for the isotope's tabulated quadrupole moment Q (Stone, IAEA, INDC(NDS)-0833, 2021). A site's number counts its element's sites in the structure's order.", "The gradients are those of the magnetic state, whose order, uneven filling of the orbitals or slight distortion can give a site a gradient or an asymmetry that the structure's symmetry forbids. Where it makes a site's atoms differ, the largest is given. An NQR line leaves out the hyperfine field of that order, which would split it.", "The remaining notes are on the crystal's structure and ground state.", "r²SCAN can give a metal moments that are too large, or that the real one lacks, and can choose the wrong order."], "caution": "Some of these results are doubtful; see the notes after them.", "structure": {"cell": {"a": 6.261, "b": 9.262, "c": 3.13}, "sites": [["V", "4g", 0.1846, 0.0724, 0], ["V", "4h", 0.1301, 0.8065, 0.5], ["As", "4g", 0.0669, 0.3509, 0], ["N", "2b", 0, 0, 0.5]], "relaxed_in": "r²SCAN", "starting_structure": "a calculated one from the Alexandria database"}, "values": {"sites": {"V1": {"Vzz_1e21_V_per_m2": -2.79, "asymmetry": 0.41, "isotope": "51V", "quadrupole_coupling_size_MHz": 3.51, "highest_NQR_line_MHz": 0.739}, "V2": {"Vzz_1e21_V_per_m2": -4.77, "asymmetry": 0.0, "isotope": "51V", "quadrupole_coupling_size_MHz": 6.0, "highest_NQR_line_MHz": 1.28}, "As": {"Vzz_1e21_V_per_m2": -8.23, "asymmetry": 0.79, "Vzz_axis": "at 51° to its shortest bond (to V)", "isotope": "75As", "quadrupole_coupling_size_MHz": 61.9, "highest_NQR_line_MHz": 34.0}, "N": {"Vzz_1e21_V_per_m2": -1.19, "asymmetry": 0.0, "isotope": "14N", "quadrupole_coupling_size_MHz": 0.588, "highest_NQR_line_MHz": 0.442}}}, "ground_state": {"method": "r²SCAN", "program": "dft", "energy_above_hull_meV_per_atom": 92, "magnetic_order": "ferrimagnetic", "kind_of_order_is_decided_in_this_method": false}, "notes_on_the_results": {"notes": ["By Löwdin's projections, As's p orbital along the axis of Vzz holds 1.33 electrons, and the two across it 1.22 each on average. These counts move charge from anions to cations, so they compare only between sites with like neighbours, and to about 0.03 electron. In our tests an imbalance of under 0.2 electron followed the gradient poorly.", "At V1, V2 and N, a coarser mesh of k-points may change the gradient by up to a quarter, or by 0.04 × 10²¹ V/m² where it is small.", "The remaining notes are on the crystal's structure and ground state.", "The magnetic order is undecided, since the lowest states are too close to rank with confidence."]}, "run_times": {"this_property": ["r²SCAN single point with electric field gradients, 2 runs (14 atoms, spin-polarised): 1.9 min (480 k-points) and 3.6 min (1,050 k-points) on 16 vCPUs (Intel Xeon).", "r²SCAN single point (14 atoms, 480 k-points, spin-polarised): 69 s on 16 vCPUs (Intel Xeon).", "Together these used 1.8 vCPU-hours."]}}